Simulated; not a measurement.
{"formula": "K2TbTmS4", "space_group": "P2/m", "property": "effective masses", "method": {"name": "r²SCAN+rVV10 without spin–orbit coupling or phonons, as the bare bands' conductivity masses, averaged over each edge's carriers at 300 K", "program": "Our DFT code and BoltzTraP2 26.3.1", "known_error": "We have no test with 4f electrons in the core, and in our tests against HSE06 with spin–orbit coupling, r²SCAN's mean masses were 8% off for the electrons of 12 semiconductors and 13% off for the holes of nine, which were mostly too light."}, "notes": ["A carrier's mass is the harmonic mean over directions.", "The distance to the next band is the least at one k-point, among the states within 0.1 eV of the edge.", "Real 4f levels, which are left out, can lie within the gap, and then take the place of a band edge.", "Spin–orbit coupling splits a degenerate valence top, and can make the holes' density-of-states mass lighter.", "Coordinates of k are in the reciprocal axes of the conventional cell.", "The remaining notes are on the crystal's structure and ground state.", "Tb and Tm are calculated as trivalent, with their 4f electrons held in the core, so those moments and levels are left out. Their PAW files are pslibrary's, regenerated with an added f projector that was set by agreement with VASP.", "Tm's empty 4f level may really lie below the conduction band, and narrow the gap.", "The gap in r²SCAN+rVV10 is usually too narrow, unless a real 4f level lies inside it."], "structure": {"cell": {"a": 6.926, "b": 3.997, "c": 7.622, "beta": 107.63}, "sites": [["K", "1a", 0, 0, 0], ["K", "1e", 0.5, 0.5, 0], ["Tb", "1f", 0, 0.5, 0.5], ["Tm", "1g", 0.5, 0, 0.5], ["S", "2m", 0.239, 0, 0.7042], ["S", "2n", 0.27, 0.5, 0.2977]], "relaxed_in": "r²SCAN+rVV10", "starting_structure": "a calculated one from the Alexandria database"}, "values": {"electron_mass_mₑ": 0.57, "electron_masses_by_direction_mₑ": {"along b": 0.5, "at 3° from a": 0.52, "at 3° from the normal to the ab plane": 0.74}, "electron_density_of_states_mass_mₑ": 1.1, "effective_density_of_conduction_states_at_300_K_per_cm3": 3e+19, "conduction_bottom_at": "zone-boundary point k = (0.5, 0.5, −0.5)", "distance_to_the_next_conduction_band_eV": 0.02, "hole_mass_mₑ": 0.85, "hole_masses_by_direction_mₑ": {"along b": 0.61, "along a": 0.61, "normal to the ab plane": 3.7}, "hole_density_of_states_mass_mₑ": 1.7, "effective_density_of_valence_states_at_300_K_per_cm3": 5.3e+19, "valence_top_at": "Γ", "distance_to_the_next_valence_band_eV": 0.0}, "ground_state": {"method": "r²SCAN+rVV10", "program": "our DFT code", "energy_above_hull_meV_per_atom": 2, "magnetic_order_without_4f_moments": "none"}, "notes_on_the_results": {"notes": ["The conduction band comes within 0.02 eV of its bottom at Γ too.", "Two bands meet at the valence top, to within 5 meV."]}, "run_times": {"this_property": ["Our DFT code, r²SCAN+rVV10 single point with band energies (8 atoms, 50 k-points, bands at 80 k-points): 8 s on 4 vCPUs (AMD EPYC).", "Our DFT code, r²SCAN+rVV10 single point with band energies, 4 runs (8 atoms, 50 k-points): from 8 s to 11 s (both of those: bands at 320 k-points) on 16 vCPUs (Intel Xeon), summing to 38 s.", "BoltzTraP2, band interpolation and Boltzmann transport (8 atoms, 5 bands, 590 irreducible k-points): 5 s on 4 vCPUs (AMD EPYC).", "Together these used 11 vCPU-minutes."]}}